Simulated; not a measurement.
{"film": "amorphous Ga–Zn oxide (Ga:Zn = 1:5)", "defect": "one H in an oxygen vacancy", "method": "Plane-wave PAW DFT in VASP 6.6.1, with the potentials In_d, Ga_d_GW, Zn, O and H, at 450 eV, in a periodic amorphous cell of about 72 metal atoms, made self-consistent at the one k-point (¼, ¼, ¼). Each run begins with a rough one in PBEsol, which in a charged cell gives a BRMIX warning, as it starts from neutral atoms. Every run is a single point at a structure that r²SCAN relaxed in our DFT code, in a cell that a learned potential had quenched. A defect's structure is a minimum from a search about one site. It needn't be the lowest there, nor its charge the stable one. The cell has one defect for about 100 O, and a uniform background cancels any charge. Its O are matched to the perfect film's by the least movement, which also names any vacant site, and a distance from the defect is from the nearest of that site and its H. r²SCAN and LAK are meta-GGAs, and HSE06 is a screened hybrid. A shift is a core electron's binding energy, as XPS sees it, less its element's mean in the perfect cell. An initial-state shift has no hole, and is that of the depth of r²SCAN's 1s level, for the metals too. A shift with the hole comes from the cost in total energy of taking an electron from one atom's O 1s, In 3d, Ga 2p or Zn 2p shell and out of the cell, while the valence electrons relax, without spin, and the atoms and the other core electrons are held. That cost less the 1s level's depth is set against its mean over eight O, or two atoms of that metal, drawn at random from the perfect cell, and the difference is added to the initial-state shift. A defect's cell is aligned with the perfect one on the levels of the half of the atoms that lie furthest from the defect. The atoms described are any hydroxyl's O, the nearest metal to any H on metal and, where electrons are trapped, the nearby metal or pair of metals whose spheres gain most s electrons in r²SCAN. Beside an H, those must also match the metals that hold the electrons in our DFT code. If that leaves no O or no metal, the most changed one is added, which is that within 4 Å whose 1s level the defect moves most, up or down. In, Ga and Zn count as bonded to O within 2.65, 2.35 and 2.5 Å, and to H within 2.45, 2.2 and 2.25, and H to O within 1.3.", "film's_making": "The film is modelled by 7 cubic, periodic and stoichiometric cells of 150 atoms, with no surface and no hydrogen of their own. A learned potential cooled each from a melt, at 30 K/ps from 1,900 to 700 K, at no pressure. Most compositions were cooled more slowly, but those like this one then tend to crystallise. 1 more of this film's cells was dropped for beginning to crystallise. r²SCAN relaxed the cells to zero pressure, though a cube keeps a shear stress of about 1 GPa, and aged them: it put a vacancy (neutral, and +2) or a proton at each O, or a hydride beside each metal atom, relaxed, undid that and relaxed again, and kept any form that was over 0.04 eV lower with no O–O or metal–metal bond. A wider search can still find lower ones. A sputtered or ALD film isn't made so, and its structure may differ.", "known_errors": "An initial-state shift can have the wrong sign beside a defect: in our first 450 or so defects, r²SCAN's hole added 0.4 to 1.0 eV at a hydroxyl, and took 0.3 to 1.0 eV from a metal with trapped electrons, 0.2 ± 0.1 from a hydride's metal and 0.1 ± 0.2 from an O beside a vacancy. Beside a charged defect that was alone, with no free carriers, the shifts would be roughly 0.2 eV higher for each positive charge and lower for each negative one, which can be 100% of them, and that isn't added. The few drawn atoms leave the zero of the shifts with a hole unsure by about 0.04 eV, or 8% of a shift of 0.5 eV. In five defects' cells, a cutoff of 600 eV or four k-points moved r²SCAN's shifts by at most 0.01 eV, or 2% of their mean size. Between gases, such shifts were within about 5% of those of PySCF with all electrons, though each metal had only two or three gases. No larger cell was tried, and no second code has repeated a film.", "lab_check": "Against hydroxyls' measured O 1s shifts in eight crystalline hydroxides and oxyhydroxides, r²SCAN's were 14% (0.16 eV) off on average, mostly too small, which passes our bar of 25%. LAK's and HSE06's were 12% off. In amorphous InGaZnO₄, ZnGa₂O₄ and ZnAl₂O₄, seven separations of O 1s from a metal's line, less the same in that metal's own oxide, were 92% (0.23 eV) off in r²SCAN, which misses that bar, though the sources themselves scatter by 0.1 to 0.3 eV. The shifts of metal–metal bonds in GaSe and InSe had the right sign and were 33% too small, but are too few for a test. No shift at a vacancy or a hydride was checked.", "series": "XPS shifts: single H atoms in oxygen vacancies in amorphous Ga–Zn oxide (Ga:Zn = 1:5)", "cell": {"name": "cell 3, site 84", "atoms_with_no_defect": "Ga12 Zn60 O78", "side_Å": 12.41, "film's_density_g/cm³": 5.27}, "charge": "−1", "hydrogen_is": "H on metal", "metals_about_the_vacant_site_in_the_perfect_film": "Ga2Zn", "atoms_within_4_Å_of_the_defect_or_described_below,_by_their_numbers_in_this_cell,_xyz_in_Å": "the vacant site: -0.15 -0.04 0.00; H 149: 0.00 0.00 0.00; Ga 4: 0.21 -0.48 -1.53; Zn 31: 1.31 1.11 0.82; O 132: 0.62 1.06 -2.50; O 108: 1.52 -1.80 -1.49; O 106: 0.53 0.79 2.63; O 94: -1.26 -1.58 2.09; O 112: -1.33 -0.87 -2.46; Ga 9: -2.63 -0.47 1.37; O 90: 2.83 -0.10 0.44; Zn 59: 2.11 -1.97 0.42; O 91: -2.37 1.26 1.84; O 86: 1.25 2.95 0.28; Zn 54: 0.13 2.91 -1.43; O 114: -3.32 -0.85 -0.24; Ga 3: 0.30 -1.06 3.13; Ga 5: -3.06 -0.43 -1.95; O 142: 1.96 -1.61 2.51; Zn 24: -2.29 2.88 -0.98; Zn 20: -1.20 1.45 3.38; Zn 42: -1.18 1.28 -3.57", "about_this_form": ["Its H is bonded as at charge +1, and metals nearby trap the two further electrons. Except in Ga-rich films with no In, such forms nearly always lie over their site's form at +1 in HSE06, even with the Fermi level at the conduction edge."], "atoms": [{"line": "O 1s of atom 114", "is": "the most changed O within 4 Å", "neighbours_(and_how_many_O_each_metal_has)": "Ga at 1.78 Å (4 O), Ga at 1.79 Å (4 O)", "from_the_defect_Å": 3.28, "in_the_perfect_film": "Ga at 1.83 Å (4 O), Ga at 1.86 Å (4 O), Zn at 1.95 Å (5 O)", "moved_from_there_Å": 0.42, "initial-state_shift_in_r²SCAN_eV": -0.49, "of_which_the_change_from_the_perfect_film_eV": -0.81, "shift_with_the_hole_eV": {"r²SCAN": -0.25, "LAK": -0.22, "HSE06": -0.25}}, {"line": "Ga 2p of atom 4", "is": "the nearest metal to an H on metal", "neighbours": "O at 1.84, 1.86 and 1.87 Å; H at 1.62 Å; nearest metal Zn at 3.04 Å", "from_the_defect_Å": 1.62, "in_the_perfect_film": "O at 1.82, 1.84, 1.84 and 1.85 Å; nearest metal Zn at 3.05 Å", "moved_from_there_Å": 0.19, "initial-state_shift_in_r²SCAN_eV": 0.66, "of_which_the_change_from_the_perfect_film_eV": 0.49, "shift_with_the_hole_eV": {"r²SCAN": 0.48, "LAK": 0.47, "HSE06": 0.49}}, {"line": "Zn 2p of atom 24", "is": "a metal with a share of the trapped electrons", "neighbours": "O at 1.87 Å; nearest metal Zn at 2.45 Å", "from_the_defect_Å": 3.75, "in_the_perfect_film": "O at 1.85, 1.95, 2.20, 2.25 and 2.32 Å; nearest metal Zn at 2.69 Å", "moved_from_there_Å": 3.2, "s_electrons_gained_in_r²SCAN": 0.18, "initial-state_shift_in_r²SCAN_eV": 0.93, "of_which_the_change_from_the_perfect_film_eV": 0.65, "shift_with_the_hole_eV": {"r²SCAN": 0.27, "LAK": 0.29, "HSE06": 0.23}}, {"line": "Zn 2p of atom 54", "is": "a metal with a share of the trapped electrons", "neighbours": "O at 2.02, 2.05 and 2.19 Å; nearest metal Zn at 2.45 Å", "from_the_defect_Å": 3.25, "in_the_perfect_film": "O at 1.96, 1.97, 2.02 and 2.06 Å; nearest metal Zn at 2.90 Å", "moved_from_there_Å": 0.43, "s_electrons_gained_in_r²SCAN": 0.09, "initial-state_shift_in_r²SCAN_eV": 0.56, "of_which_the_change_from_the_perfect_film_eV": 0.43, "shift_with_the_hole_eV": {"r²SCAN": -0.02, "LAK": 0.01, "HSE06": -0.06}}], "other_atoms_within_4_Å": {"columns": "the atom (and its neighbours), its distance from the defect in Å, its initial-state shift in r²SCAN, and the change in that from the perfect film, in eV", "rows": ["Zn 31 (3 O and 1 H, was 4 O) 1.90 0.90 0.70", "O 132 (GaZn3) 2.78 0.49 0.09", "O 108 (GaZn3) 2.78 0.63 0.03", "O 106 (GaZn3) 2.80 0.52 0.10", "O 94 (Ga3) 2.82 0.46 0.13", "O 112 (Ga2Zn2) 2.86 0.48 0.01", "Ga 9 (4 O) 2.86 -0.09 -0.11", "O 90 (Zn4) 2.87 0.23 0.09", "Zn 59 (4 O) 2.92 0.63 0.20", "O 91 (GaZn2, was GaZn3) 3.16 -0.57 -0.12", "O 86 (Zn4) 3.21 0.22 -0.07", "Ga 3 (4 O) 3.32 0.14 0.11", "Ga 5 (4 O) 3.53 0.06 -0.08", "O 142 (GaZn3) 3.57 0.20 0.11", "Zn 20 (4 O) 3.84 0.13 -0.10", "Zn 42 (5 O) 3.95 -0.08 0.05"]}, "initial-state_shifts_in_r²SCAN_of_the_cell's_77_O": {"mean_change_from_the_perfect_film_of_the_10_within_4_Å_eV": -0.04, "greatest_eV": {"here": 0.64, "at_the_same_sites_in_the_perfect_film": 0.77}, "number_over_+0.8_eV": {"here": 0, "at_the_same_sites_in_the_perfect_film": 0}}, "rough_addition_to_the_shifts_beside_the_defect_if_it_were_alone,_with_no_background_or_free_carriers,_as_a_point_charge_in_the_film's_calculated_static_permittivity_eV": -0.25, "mean_seconds_for_one_hole_on_16_vCPUs,_with_the_last_two_starting_from_r²SCAN's_orbitals": {"the start in PBEsol": 198, "r²SCAN": 226, "LAK": 324, "HSE06": 2119}, "run_times": ["r²SCAN ground state, with core levels and field gradients, in VASP, 2 runs (150 atoms): 329 to 534 s each on 16 vCPUs (AMD EPYC).", "single points with a core hole in r²SCAN, then LAK, then HSE06, in VASP, 4 runs (150 atoms): 2,581 to 3,265 s each on 16 vCPUs (AMD EPYC).", "LAK ground state, with core levels and field gradients, in VASP (150 atoms): 372 s on 16 vCPUs (AMD EPYC).", "HSE06 ground state, with core levels and field gradients, in VASP (150 atoms): 2,991 s on 16 vCPUs (AMD EPYC)."]}